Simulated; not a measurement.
{"formula": "Zr4Ru3Rh", "space_group": "Pmmm", "property": "plasma frequency and Fermi velocity", "method": {"name": "r²SCAN", "program": "The DFT code and BoltzTraP2 26.3.1", "known_error": "In our tests on 28 metals, its plasma frequencies missed the measured ones by 13% in the median and were mostly too high, most of all in the magnets Fe and FeSn, at 1.7 and 2.6 times the measured."}, "notes": ["BoltzTraP2 interpolated the bands from 1690 irreducible k-points. The sums over the Fermi surface are at 300 K, without spin–orbit coupling. The plasma frequency is Drude's, unscreened. All electrons are taken to have one mean free path λ, which isn't calculated. Correlations that make electrons heavier are left out."], "values": {"plasma_frequency_eV": 4.54, "rms_fermi_velocity_1e5_m_per_s": 5.18, "resistivity_times_mean_free_path_1e-16_ohm_m2": 13.6, "lowest_plasma_frequency_eV": 4.15, "highest_plasma_frequency_eV": 4.87, "resistivity_times_mean_free_path_along_best_axis_1e-16_ohm_m2": 12.0, "resistivity_times_mean_free_path_along_worst_axis_1e-16_ohm_m2": 16.0}, "structure": {"cell": {"a": 3.277, "b": 4.609, "c": 9.214}, "sites": [["Zr", "1a", 0, 0, 0], ["Zr", "1c", 0, 0, 0.5], ["Zr", "2r", 0, 0.5, 0.2474], ["Ru", "1f", 0.5, 0.5, 0], ["Ru", "2s", 0.5, 0, 0.2511], ["Rh", "1h", 0.5, 0.5, 0.5]], "relaxed_in": "r²SCAN", "starting_structure": "a calculated one from the Alexandria database"}, "ground_state": {"method": "r²SCAN", "program": "dft", "energy_above_hull_meV_per_atom": 25, "magnetic_order": "none"}, "notes_on_the_results": {"notes": ["The plasma frequency is 4.87 eV along b, 4.58 along a and 4.15 along c, with a root mean square of 4.54. On their own k-mesh, these sums have 0.51 states per eV and atom at the Fermi level.", "The resistivity times λ is 12.0 × 10⁻¹⁶ Ω m² along b, 13.3 along a and 16.0 along c, with a harmonic mean of 13.6."]}, "run_times": {"this_property": ["r²SCAN single point with band energies (8 atoms, 288 k-points, bands at 107 k-points): 18 s on 4 vCPUs (AMD EPYC).", "r²SCAN single point with band energies, 7 runs (8 atoms, 288 k-points): from 9 s (bands at 249 k-points) to 16 s (bands at 845 k-points) on 16 vCPUs (AMD EPYC), summing to 85 s.", "BoltzTraP2, band interpolation and Boltzmann transport, 4 runs (8 atoms): from 8 s (11 bands, 107 irreducible k-points) to 26 s (11 bands, 1,690 irreducible k-points) on 4 vCPUs (AMD EPYC), summing to 56 s.", "Together these used 28 vCPU-minutes."]}}